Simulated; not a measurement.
{"formula": "RuSbS", "space_group": "P2_1/c", "property": "point defect", "of": {"defect": "interstitial H"}, "method": {"name": "HSE06 supercell at one k-point, with the atoms held where r²SCAN left them after a search in PBEsol, and corrected for its size", "program": "VASP 6.6.1, with our DFT code for the band gap and the permittivities, and pydefect 0.10.1 for the correction"}, "notes": ["Charges from +1 to −1 were calculated, in a supercell of 72 atoms whose images lie 11.7 Å apart. There, at one mean-value k-point, away from Γ, VASP relaxed 14 defect structures with PBEsol, and then, with r²SCAN, the best at each charge that the defect held. A relaxation stops, often at its first step in the second functional, once it is predicted to gain under 4 meV more in the first or 8 meV in the second, and that gain is counted. One that runs out of steps may have up to 50 meV left. The size correction (after Kumagai and Oba) uses a static permittivity of 26 to 28 by axis.", "VASP then ran HSE06 on three of the defect's structures and on the perfect cell, with the atoms held. Those are the states that were stable in r²SCAN or might become so, and the hybrid hasn't tested any other charge. The valence-band top is the perfect cell's highest level, moved by r²SCAN's step from its k-point to the true top, and the gap of 1.5 eV is HSE06's by our DFT code. These values leave out spin–orbit coupling, which hardly changes the ground state's gap.", "This method has missed carriers that trap themselves on low-spin Co in its oxides, so it may miss one on Ru here, and a level near a band edge may in truth be deeper.", "Only its likeliest places were calculated, so a lower one may have been missed. Only the nearest neighbours are listed, so longer bonds may be left out."], "caution": "Some of these results are doubtful; see the notes after them.", "values": {"host_band_gap_eV": 1.54, "stable_charges": [1, 0, -1], "transition_levels": [{"charges": "+1/0", "above_valence_band_eV": 1.07, "below_conduction_band_eV": 0.47}, {"charges": "0/-1", "above_valence_band_eV": 1.17, "below_conduction_band_eV": 0.37}]}, "structure": {"cell": {"a": 6.221, "b": 6.158, "c": 6.232, "beta": 111.59}, "sites": [["Ru", "4e", 0.204, 0.0124, 0.1974], ["Sb", "4e", 0.3506, 0.6287, 0.1291], ["S", "4e", 0.1471, 0.1321, 0.8204]], "relaxed_in": "r²SCAN", "starting_structure": "a calculated one from the Materials Project"}, "ground_state": {"method": "r²SCAN", "program": "our DFT code", "energy_above_hull_meV_per_atom": 0, "magnetic_order": "none"}, "repeats": [{"of": "the study of a defect in HSE06", "report": ["Our DFT code repeated one HSE06 run for each charge that counts, on the structure that was picked from VASP's runs, with its own PAW files. Counting from the valence-band top, it has (+1/0) at 1.08 eV (1.07 eV); (0/−1) at 1.18 eV (1.17 eV). VASP's values are in brackets. The gap, the step from the supercell's k-point to the true valence-band top and the permittivity weren't repeated. Our DFT code's orbitals weren't examined, so VASP's runs decide which states count."], "run_times": {"this_calculation": ["Our DFT code, HSE06 single point, 4 runs (1 k-point): from 85 s (73 atoms, charged cell) to 7.2 min (73 atoms, spin-polarised) on 16 vCPUs, summing to 12 min.", "pydefect, finite-size charge corrections, 2 runs: 2 s each on 4 vCPUs (AMD EPYC).", "Our DFT code, r²SCAN single point with band energies (12 atoms, 96 k-points, bands at 26 k-points): 31 s on 4 vCPUs (Intel Xeon).", "Together these used 3.4 vCPU-hours."]}}], "notes_on_the_results": {"notes": ["As the Fermi level rises through the gap, the defect's charge goes from +1 to 0, then −1. (+1/0) lies 1.07 eV above the valence-band top and 0.47 eV below the conduction-band bottom. (0/−1) lies 1.17 eV above the valence-band top and 0.37 eV below the conduction-band bottom.", "Counting from the valence-band top, the study from r²SCAN's energies, in the same gap, has (+1/0) at 1.23 eV; (0/−1) at 1.30 eV.", "At a charge of +1, it has 1 Ru at 1.61 Å. At a charge of 0, with one unpaired electron and 44% of the atoms' spin on one Ru, it has 1 Ru at 1.60 Å. At a charge of −1, it has 1 Ru at 1.59 Å.", "The charge 0 is stable by only 0.05 eV, which is within this method's error, so it may not be stable at all.", "The remaining notes are on the crystal's structure and ground state.", "Without spin–orbit coupling, a narrow gap in r²SCAN of a compound of Sb, Te, Hg or Tl can be too wide as well as too narrow."], "on_the_method": {"known_error": "This sort of defect wasn't checked systematically, but donors' levels deeper than 0.1 eV were 0.3 eV from measured ones on average, and anion vacancies' 0.5 eV."}}, "run_times": {"this_property": ["Our DFT code, r²SCAN single point (12 atoms, 40 k-points): 8 s on 4 vCPUs (Intel Xeon).", "Our DFT code, HSE06 single point with band energies (12 atoms, 72 k-points, bands at 6 k-points): 2.6 min on 16 vCPUs (Intel Xeon).", "Our DFT code, r²SCAN single point with band energies (12 atoms, 96 k-points, bands at 4 k-points): 9 s on 4 vCPUs (Intel Xeon).", "Our DFT code, r²SCAN DFPT Γ-point phonons, permittivity and Born charges with their ground state (12 atoms, 5×5×5 k-mesh, further k-points of its own for the field's response): 84 s on 16 vCPUs (AMD EPYC).", "pydefect, finite-size charge corrections, 16 runs: 2 to 3 s each on 4 vCPUs, summing to 37 s.", "Its runs, timed or not, include those on the perfect crystal, and the semilocal search for the defect's structures."]}}